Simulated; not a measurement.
{"formula": "Cu3NbSeS3", "space_group": "R3m", "property": "phonon spectrum", "method": {"name": "harmonic phonons by finite displacements in r²SCAN", "program": "The DFT code for the forces and phonopy 4.13 for the interpolation, with our own scripts for the force constants and sums", "known_error": "In our tests of r²SCAN on insulators without moments, the highest optical frequency at Γ, without any longitudinal shift, was typically 1.3% from the measured one (91 crystals) and the entropy at 298 K 1.2% (62), with nine in ten within about 6 and 4%, but one soft polar mode was 30% too low."}, "notes": ["The force constants are from frozen waves at 4 distinct wavevectors, on a superlattice that is at least 11 Å across.", "The LO–TO splitting is from Born charges and ε∞ found by perturbation theory with r²SCAN.", "The optical frequencies at Γ are without the shift of the longitudinal modes.", "The sums over the modes are given whether or not the crystal survives to each temperature, and leave out anharmonicity and thermal expansion.", "An instability between the calculated wavevectors could be missed, as could a weak one to a uniform strain.", "The Debye temperature is that of a Debye spectrum with the same mean frequency, and can lie far from the usual one, which rests on the sound waves.", "The dispersion's lines are in the reciprocal axes of the conventional cell, and run from Γ up to the wave that doubles the primitive cell. A point with * is interpolated, which is least sure for the lowest branches, and can make a real mode imaginary. At ζ = 0 the longitudinal modes have their shift for that direction.", "Wavevectors q are in the reciprocal axes of the conventional cell.", "The remaining notes are on the crystal's structure and ground state.", "r²SCAN puts Cu's and Ag's filled d levels too high, so such a compound's gap is typically 0.6 to 1.1 eV too narrow, and can close."], "structure": {"cell": {"a": 7.885, "c": 9.412}, "sites": [["Cu", "9b", 0.1637, 0.8363, 0], ["Nb", "3a", 0, 0, 0.1705], ["Se", "3a", 0, 0, 0.4296], ["S", "9b", 0.1743, 0.8257, 0.7528]], "relaxed_in": "r²SCAN", "starting_structure": "a calculated one from the Open Quantum Materials Database"}, "values": {"has_imaginary_modes": false, "highest_frequency_cm-1": 437, "optical_frequencies_at_gamma_cm-1": [85, 85, 87, 124, 130, 130, 157, 157, 173, 191, 191, 230, 240, 240, 249, 264, 264, 312, 416, 428, 428], "highest_longitudinal_frequency_at_gamma_cm-1": 437, "frequencies_at_zone_boundary_cm-1": {"q = (0, 1/2, 1)": [43, 69, 77, 78, 92, 95, 128, 141, 145, 159, 159, 168, 178, 189, 226, 245, 248, 254, 254, 264, 313, 418, 431, 433], "q = (1/2, 0, 1/2)": [46, 47, 73, 77, 86, 89, 123, 128, 150, 156, 158, 171, 182, 191, 228, 241, 247, 256, 257, 260, 312, 416, 427, 432], "q = (0, 0, 3/2)": [46, 46, 48, 97, 103, 103, 139, 139, 150, 159, 159, 173, 173, 182, 224, 242, 242, 257, 257, 272, 315, 419, 436, 436]}, "dispersion_cm-1": {"(ζ, 0, 0)": {"ζ = 0": [0, 0, 0, 85, 85, 87, 124, 130, 130, 157, 157, 173, 191, 191, 230, 240, 240, 249, 264, 264, 312, 416, 428, 437], "ζ = 3/8*": [42, 46, 67, 79, 83, 87, 126, 130, 136, 156, 158, 173, 189, 189, 227, 240, 244, 252, 261, 263, 313, 417, 428, 434], "ζ = 3/4*": [57, 60, 66, 84, 89, 96, 132, 132, 146, 155, 159, 172, 184, 184, 226, 243, 247, 255, 256, 264, 313, 418, 431, 433], "ζ = 9/8*": [53, 59, 66, 86, 93, 95, 132, 137, 142, 157, 158, 177, 180, 184, 226, 244, 246, 255, 255, 265, 313, 418, 432, 433], "ζ = 3/2": [43, 69, 77, 78, 92, 95, 128, 141, 145, 159, 159, 168, 178, 189, 226, 245, 248, 254, 254, 264, 313, 418, 431, 433]}, "(ζ, ζ, 0)": {"ζ = 0": [0, 0, 0, 85, 85, 87, 124, 130, 130, 157, 157, 173, 191, 191, 230, 240, 240, 249, 264, 264, 312, 416, 428, 437], "ζ = 1/6*": [31, 39, 54, 81, 84, 87, 125, 130, 134, 156, 158, 173, 190, 190, 228, 240, 243, 251, 262, 264, 313, 417, 428, 435], "ζ = 1/4*": [44, 52, 73, 78, 84, 87, 126, 131, 138, 155, 159, 172, 188, 190, 227, 241, 245, 253, 260, 263, 313, 417, 429, 434], "ζ = 1/3*": [53, 56, 76, 83, 85, 89, 127, 134, 144, 153, 160, 171, 184, 189, 226, 242, 247, 254, 258, 263, 313, 417, 430, 433], "ζ = 1/2": [43, 69, 77, 78, 92, 95, 128, 141, 145, 159, 159, 168, 178, 189, 226, 245, 248, 254, 254, 264, 313, 418, 431, 433]}, "(0, 0, ζ)": {"ζ = 0": [0, 0, 0, 85, 85, 87, 124, 130, 130, 157, 157, 173, 191, 191, 230, 240, 240, 249, 264, 264, 315, 420, 428, 428], "ζ = 3/8*": [32, 32, 48, 84, 84, 84, 126, 130, 130, 157, 157, 175, 189, 189, 230, 242, 242, 252, 262, 262, 313, 418, 428, 428], "ζ = 3/4*": [55, 55, 74, 80, 86, 86, 133, 133, 134, 157, 157, 179, 184, 184, 229, 246, 246, 256, 256, 259, 312, 417, 430, 430], "ζ = 9/8*": [53, 53, 58, 93, 97, 97, 137, 137, 144, 158, 158, 177, 177, 182, 226, 244, 244, 256, 256, 268, 313, 418, 434, 434], "ζ = 3/2": [46, 46, 48, 97, 103, 103, 139, 139, 150, 159, 159, 173, 173, 182, 224, 242, 242, 257, 257, 272, 315, 419, 436, 436]}}, "density_of_states": {"bin_width_cm-1": 25, "percent_of_modes": [0, 3, 9, 12, 1, 12, 12, 9, 0, 12, 12, 0, 4, 0, 0, 0, 4, 8]}, "mean_frequency_cm-1": 199, "mean_frequency_by_element_cm-1": {"Cu": 129, "Nb": 239, "Se": 157, "S": 270}, "debye_temperature_of_the_mean_frequency_K": 382, "widest_gap_cm-1": 101, "branch_groups": [{"branches": 6, "range_cm-1": [0, 103], "kinetic_energy_percent": {"Cu": 66, "S": 13, "Se": 13}}, {"branches": 5, "range_cm-1": [123, 161], "kinetic_energy_percent": {"Cu": 51, "Se": 28, "Nb": 15}}, {"branches": 3, "range_cm-1": [168, 191], "kinetic_energy_percent": {"Cu": 58, "Nb": 17, "S": 14, "Se": 10}}, {"branches": 1, "range_cm-1": [224, 230], "kinetic_energy_percent": {"S": 83, "Cu": 17}}, {"branches": 5, "range_cm-1": [240, 272], "kinetic_energy_percent": {"S": 86, "Cu": 11}}, {"branches": 1, "range_cm-1": [312, 315], "kinetic_energy_percent": {"Nb": 40, "Se": 39, "S": 17}}, {"branches": 1, "range_cm-1": [416, 420], "kinetic_energy_percent": {"S": 83, "Nb": 15}}, {"branches": 2, "range_cm-1": [427, 437], "kinetic_energy_percent": {"S": 67, "Nb": 32}}], "zero_point_energy_meV_per_atom": 37.0, "vibrational_free_energy_meV_per_atom": {"50 K": 36, "100 K": 33, "200 K": 15, "298 K": -13, "600 K": -140, "1000 K": -368}, "vibrational_entropy_J_per_K_mol_atoms": {"50 K": 3.6, "100 K": 10.7, "200 K": 22.9, "298 K": 31.5, "600 K": 48.1, "1000 K": 60.6}, "isochoric_heat_capacity_J_per_K_mol_atoms": {"50 K": 6.6, "100 K": 14.1, "200 K": 20.6, "298 K": 22.7, "600 K": 24.3, "1000 K": 24.7}, "isochoric_specific_heat_at_298_K_J_per_g_K": 0.396, "mean_on_site_force_constant_N_per_m": {"Cu": 76, "Nb": 408, "Se": 142, "S": 158}, "rms_displacement_along_one_axis_at_298_K_Å": {"Cu": 0.12, "Nb": 0.078, "Se": 0.099, "S": 0.099}, "rms_displacement_along_one_axis_at_0_K_Å": {"Cu": 0.051, "Nb": 0.034, "Se": 0.043, "S": 0.051}, "rms_displacement_by_axis_at_298_K_Å": {"Cu": {"c": 0.118, "perpendicular to c": 0.121}, "Nb": {"c": 0.077, "perpendicular to c": 0.078}, "Se": {"c": 0.085, "perpendicular to c": 0.106}, "S": {"c": 0.101, "perpendicular to c": 0.097}}}, "ground_state": {"method": "r²SCAN", "program": "dft", "energy_above_hull_meV_per_atom": 0, "magnetic_order": "none"}, "notes_on_the_results": {"notes": ["The zone's boundary is listed only where a wave doubles the cell. The softest mode there has 66% of its kinetic energy on Cu, 17% on S and 17% on Se. Cu moves furthest."]}, "run_times": {"this_property": ["r²SCAN single point, 13 runs (8 atoms, 128 k-points): 13 to 21 s each on 4 vCPUs (AMD EPYC), summing to 3.8 min.", "r²SCAN single point, 34 runs (16 atoms): from 10 s to 19 s (both of those: 64 k-points) on 16 vCPUs (AMD EPYC), summing to 7.5 min.", "r²SCAN DFPT permittivity and Born charges with their ground state (8 atoms, 108 k-points, further k-points of its own for the field's response): 18 s on 16 vCPUs (AMD EPYC).", "phonopy, phonon spectrum and thermal properties from given force constants (8 atoms): 3 s on 4 vCPUs (AMD EPYC).", "phonopy, phonon density of states from given force constants (8 atoms): 2 s on 4 vCPUs (AMD EPYC).", "phonopy, phonon dispersion from given force constants (8 atoms): 2 s on 4 vCPUs (AMD EPYC).", "Together these used 2.3 vCPU-hours."]}}